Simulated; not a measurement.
{"formula": "ZnTi(SO4)3", "space_group": "R3c", "property": "phonon spectrum", "method": {"name": "harmonic phonons by finite displacements in r²SCAN", "program": "The DFT code for the forces and phonopy 4.13 for the dynamical matrices, with our own scripts for the force constants, their interpolation and the sums", "known_error": "In our tests of r²SCAN on insulators without moments, the highest optical frequency at Γ, without any longitudinal shift, was typically 1.3% from the measured one (91 crystals) and the entropy at 298 K 1.2% (62), with nine in ten within about 6 and 4%, but one soft polar mode was 30% too low. Those tests had phonopy's usual interpolation, and not this one, which hasn't been tested against measurement. It's least sure for the softest sound waves, which it can make too stiff or too soft, and so for the displacements, above all in layers, chains or molecules."}, "notes": ["The force constants are from frozen waves at 4 distinct wavevectors, on a superlattice that is at least 16 Å across.", "The LO–TO splitting is from Born charges and ε∞ found by perturbation theory with r²SCAN.", "The sums over the modes are given whether or not the crystal survives to each temperature, and leave out anharmonicity and thermal expansion.", "An instability between the calculated wavevectors could be missed, as could a weak one to a uniform strain.", "The Debye temperature is that of a Debye spectrum with the same mean frequency, and can lie far from the usual one, which rests on the sound waves.", "Wavevectors q are in the reciprocal axes of the conventional cell.", "The remaining notes are on the crystal's structure and ground state.", "The gap in r²SCAN is typically 20 to 30% too narrow, by our tests."], "caution": "The crystal's structure or ground state is in some doubt; see the notes after the results.", "values": {"has_imaginary_modes": false, "highest_frequency_cm-1": 1344, "optical_frequencies_at_gamma_cm-1": [61, 61, 64, 88, 88, 110, 112, 112, 120, 127, 127, 129, 129, 135, 135, 141, 150, 160, 167, 167, 173, 174, 174, 193, 194, 194, 206, 206, 212, 213, 213, 221, 252, 252, 254, 256, 266, 266, 284, 302, 302, 330, 336, 336, 348, 408, 408, 433, 433, 444, 446, 449, 449, 457, 457, 460, 470, 563, 563, 570, 570, 577, 586, 598, 598, 617, 626, 626, 627, 647, 648, 648, 663, 663, 667, 909, 909, 921, 929, 929, 1006, 1006, 1020, 1025, 1025, 1080, 1142, 1142, 1158, 1158, 1160, 1188, 1229, 1229, 1236, 1265, 1265, 1269, 1344], "frequencies_at_zone_boundary_cm-1": {"q = (1/2, 0, 1/2)": [49, 49, 68, 68, 73, 73, 87, 87, 93, 93, 106, 106, 122, 122, 132, 132, 141, 141, 150, 150, 162, 162, 166, 166, 188, 188, 194, 194, 201, 201, 216, 216, 232, 232, 247, 247, 250, 250, 264, 264, 274, 274, 307, 307, 311, 311, 391, 391, 415, 415, 429, 429, 436, 436, 452, 452, 456, 456, 465, 465, 567, 567, 569, 569, 582, 582, 612, 612, 616, 616, 623, 623, 654, 654, 660, 660, 663, 663, 912, 912, 922, 922, 996, 996, 1016, 1016, 1038, 1038, 1106, 1106, 1148, 1148, 1169, 1169, 1219, 1219, 1245, 1245, 1255, 1255, 1328, 1328], "q = (0, 1/2, 1)": [50, 52, 65, 68, 72, 77, 83, 86, 92, 94, 97, 112, 112, 121, 129, 132, 137, 138, 142, 152, 154, 158, 160, 172, 178, 180, 194, 196, 204, 206, 211, 211, 219, 226, 230, 239, 241, 256, 257, 269, 286, 289, 296, 318, 328, 347, 350, 362, 416, 420, 420, 426, 432, 440, 452, 456, 457, 460, 465, 468, 564, 570, 570, 573, 579, 580, 599, 610, 613, 626, 627, 627, 645, 646, 649, 666, 667, 669, 911, 924, 924, 926, 989, 999, 1020, 1020, 1026, 1040, 1092, 1108, 1150, 1153, 1159, 1168, 1212, 1229, 1231, 1260, 1262, 1264, 1314, 1332], "q = (0, 0, 3/2)": [67, 67, 67, 67, 76, 76, 94, 94, 94, 94, 120, 120, 120, 120, 122, 122, 151, 151, 152, 152, 152, 152, 164, 164, 188, 188, 188, 188, 201, 201, 231, 231, 231, 231, 242, 242, 254, 254, 254, 254, 267, 267, 306, 306, 306, 306, 412, 412, 420, 420, 420, 420, 450, 450, 452, 452, 452, 452, 467, 467, 567, 567, 567, 567, 582, 582, 614, 614, 614, 614, 621, 621, 658, 658, 658, 658, 660, 660, 918, 918, 918, 918, 1016, 1016, 1016, 1016, 1030, 1030, 1118, 1118, 1148, 1148, 1148, 1148, 1224, 1224, 1249, 1249, 1249, 1249, 1329, 1329]}, "dispersion_cm-1": {"(ζ, 0, 0)": {"ζ = 0": [0, 0, 0, 61, 61, 64, 88, 88, 110, 112, 113, 120, 127, 127, 129, 129, 135, 137, 141, "…", 1236, 1265, 1269, 1306, 1344], "ζ = 3/4*": [49, 56, 68, 70, 72, 72, 83, 88, 98, 100, 108, 118, 119, 126, 127, "…", 1247, 1251, 1264, 1320, 1334], "ζ = 3/2": [50, 52, 65, 68, 72, 77, 83, 86, 92, 94, 97, 112, 112, 121, 129, "…", 1260, 1262, 1264, 1314, 1332]}, "(ζ, ζ, 0)": {"ζ = 0": [0, 0, 0, 61, 61, 64, 88, 88, 110, 112, 113, 120, 127, 127, 129, 129, 135, 137, 141, "…", 1236, 1265, 1269, 1306, 1344], "ζ = 1/3*": [44, 46, 54, 58, 72, 76, 86, 88, 99, 101, 106, 108, 112, 122, 132, "…", 1248, 1257, 1263, 1325, 1326], "ζ = 1/2": [50, 52, 65, 68, 72, 77, 83, 86, 92, 94, 97, 112, 112, 121, 129, "…", 1260, 1262, 1264, 1314, 1332]}, "(0, 0, ζ)": {"ζ = 0": [0, 0, 0, 61, 61, 64, 88, 88, 111, 112, 112, 120, 127, 127, 129, 129, 135, 135, 141, 152, 160, 167, 167, 173, "…", 1229, 1229, 1249, 1265, 1265, 1307, 1344], "ζ = 3/4*": [43, 43, 67, 68, 68, 69, 86, 86, 102, 102, 104, 117, 117, 128, 133, 136, 136, 147, 147, 154, 154, 157, 159, "…", 1235, 1235, 1241, 1261, 1261, 1315, 1341], "ζ = 3/2": [67, 67, 67, 67, 76, 76, 94, 94, 94, 94, 120, 120, 120, 120, 122, 122, 151, 151, 151, 151, 151, 151, 164, 164, 188, 188, 188, 188, 201, 201, 231, 231, 231, 231, 242, 242, 255, 255, 255, 255, 267, 267, 306, 306, 306, 306, "…", 1118, 1118, 1148, 1148, 1148, 1148, 1224, 1224, 1249, 1249, 1249, 1249, 1329, 1329]}}, "density_of_states": {"bin_width_cm-1": 100, "percent_of_modes": [9, 18, 14, 5, 12, 6, 12, 0, 0, 5, 5, 5, 6, 2]}, "mean_frequency_cm-1": 509, "mean_frequency_by_element_cm-1": {"Zn": 161, "Ti": 326, "S": 686, "O": 509}, "debye_temperature_of_the_mean_frequency_K": 977, "widest_gap_cm-1": 240, "branch_groups": [{"branches": 60, "range_cm-1": [0, 470], "kinetic_energy_percent": {"O": 72}}, {"branches": 6, "range_cm-1": [563, 586], "kinetic_energy_percent": {"O": 75, "S": 25}}, {"branches": 6, "range_cm-1": [598, 628], "kinetic_energy_percent": {"O": 61, "S": 35}}, {"branches": 6, "range_cm-1": [645, 669], "kinetic_energy_percent": {"O": 68, "S": 27}}, {"branches": 4, "range_cm-1": [909, 929], "kinetic_energy_percent": {"O": 59, "S": 39}}, {"branches": 6, "range_cm-1": [984, 1056], "kinetic_energy_percent": {"O": 84, "S": 15}}, {"branches": 12, "range_cm-1": [1080, 1269], "kinetic_energy_percent": {"O": 67, "S": 33}}, {"branches": 2, "range_cm-1": [1306, 1344], "kinetic_energy_percent": {"O": 58, "S": 42}}], "zero_point_energy_meV_per_atom": 94.7, "vibrational_free_energy_meV_per_atom": {"50 K": 94, "100 K": 93, "200 K": 84, "298 K": 69, "600 K": -8, "1000 K": -160}, "vibrational_entropy_J_per_K_mol_atoms": {"50 K": 1.5, "100 K": 5.0, "200 K": 11.8, "298 K": 17.5, "600 K": 30.6, "1000 K": 42.0}, "isochoric_heat_capacity_J_per_K_mol_atoms": {"50 K": 3.1, "100 K": 7.2, "200 K": 12.5, "298 K": 16.0, "600 K": 21.2, "1000 K": 23.4}, "isochoric_specific_heat_at_298_K_J_per_g_K": 0.676, "mean_on_site_force_constant_N_per_m": {"Zn": 132, "Ti": 381, "S": 1221, "O": 375}, "rms_displacement_along_one_axis_at_298_K_Å": {"Zn": 0.099, "Ti": 0.074, "S": 0.083, "O": 0.125}, "rms_displacement_along_one_axis_at_0_K_Å": {"Zn": 0.046, "Ti": 0.039, "S": 0.042, "O": 0.065}, "rms_displacement_by_axis_at_298_K_Å": {"Zn": {"c": 0.094, "perpendicular to c": 0.102}, "Ti": {"c": 0.068, "perpendicular to c": 0.076}, "S": {"c": 0.077, "perpendicular to c": 0.086}, "O": {"c": 0.121, "perpendicular to c": 0.127}}}, "structure": {"cell": {"a": 8.233, "c": 23.544}, "sites": [["Zn", "6a", 0, 0, 0.0058], ["Ti", "6a", 0, 0, 0.2018], ["S", "18b", -0.0035, 0.2861, 0.1033], ["O", "18b", 0.0785, 0.2272, 0.0591], ["O", "18b", 0.0653, 0.2146, 0.7492], ["O", "18b", 0.1208, 0.4772, 0.1209], ["O", "18b", 0.1785, 0.4498, 0.8199]], "relaxed_in": "r²SCAN", "starting_structure": "a calculated one from the Materials Project"}, "ground_state": {"method": "r²SCAN", "program": "dft", "energy_above_hull_meV_per_atom": 0, "magnetic_order": "none"}, "notes_on_the_results": {"notes": ["For the interpolation, each force constant, apart from the dipoles' part, which is summed by Ewald's method, is shared among its pair's periodic images, with weights that fall as the seventh power of their distance, and the shares are then adjusted to meet Born and Huang's conditions of rotational invariance and zero stress. That leaves the modes at the superlattice's own wavevectors as they were calculated.", "The optical frequencies at Γ are without the shift of the longitudinal modes, which takes none above the highest.", "The zone's boundary is listed only where a wave doubles the cell. The softest mode there has 69% of its kinetic energy on O, 15% on S and 13% on Zn, and moves the atoms mostly perpendicular to c. O moves furthest.", "The dispersion's lines are in the reciprocal axes of the conventional cell, and run from Γ up to the wave that doubles the primitive cell. A point with * is interpolated, which is least sure for the lowest branches, and can make a real mode imaginary, or an imaginary one real. At ζ = 0 the longitudinal modes have their shift for that direction. Only the lowest and the highest modes are listed, and … stands for the rest.", "The remaining notes are on the crystal's structure and ground state.", "The crystal's relaxation moved far from the starting structure."]}, "run_times": {"this_property": ["r²SCAN single point (34 atoms, 4×4×4 k-mesh): 43 s on 4 vCPUs (AMD EPYC).", "r²SCAN single point, 153 runs: from 19 s (34 atoms, 4×4×4 k-mesh) to 1.9 min (68 atoms, 32 k-points) on 16 vCPUs, summing to 98 min.", "r²SCAN DFPT permittivity and Born charges with their ground state (34 atoms, 50 k-points, further k-points of its own for the field's response): 22 s on 16 vCPUs (AMD EPYC).", "phonopy, phonon spectrum and thermal properties from given force constants (34 atoms): 9 s on 4 vCPUs (AMD EPYC).", "phonopy, phonon spectrum and thermal properties from given force constants (34 atoms): 66 s on 1 vCPU (Intel Xeon).", "phonopy, phonon density of states from given force constants (34 atoms): 20 s on 1 vCPU (Intel Xeon).", "phonopy, phonon dispersion from given force constants (34 atoms): 1 s on 1 vCPU (Intel Xeon).", "Together these used 26 vCPU-hours."]}}